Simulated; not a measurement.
{"formula": "CuRhSnS4", "space_group": "Imma", "property": "surface energy and band edges", "of": {"face": "(1 1 0)", "terminations": ["Cu, with S at 1.14 Å beneath it as cut", "S, with RhSnS2 at 0.13 Å beneath it as cut"]}, "method": {"name": "r²SCAN on a slab", "program": "dft"}, "notes": ["The cut breaks 3.9 Cu–S (2.30 to 2.33 Å), 3.9 Rh–S (2.41 Å) and 3.9 Sn–S (2.55 Å) bonds per nm², for the two new faces together.", "The slab's two sides differ, so its energy and stress are their means, and any pair of numbers is in the order of the terminations.", "The slab is bare and stoichiometric. A learned potential (PET-OMat) chose its cut.", "The values leave out spin–orbit coupling.", "The remaining notes are on the crystal's structure and ground state.", "r²SCAN puts Cu's and Ag's filled d levels too high, so such a compound's gap is typically 0.6 to 1.1 eV too narrow, and can close."], "caution": "Some of these results are doubtful; see the notes after them.", "structure": {"cell": {"a": 7.175, "b": 7.209, "c": 10.108}, "sites": [["Cu", "4e", 0, 0.25, 0.6304], ["Rh", "4c", 0.25, 0.25, 0.25], ["Sn", "4a", 0, 0, 0], ["S", "8h", 0, 0.0265, 0.2498], ["S", "8i", 0.2487, 0.25, 0.4864]], "relaxed_in": "r²SCAN", "starting_structure": "a calculated one from the Alexandria database", "slab": {"atoms": 56, "thickness_A": 20.3, "surface_cell": {"a": 7.17, "b": 7.17, "gamma": 90.4}}}, "values": {"mean_surface_energy_J_per_m2": null, "ionisation_energy_eV": null, "electron_affinity_eV": null}, "ground_state": {"method": "r²SCAN", "program": "dft", "energy_above_hull_meV_per_atom": 0, "magnetic_order": "none"}, "notes_on_the_results": {"notes": ["As cut, the slab has an electric field inside, from a polar cut or from charge that passes between its sides, and it wasn't relaxed. Another termination of this face needn't have one. Such a field tilts a slab's levels, and makes its energy depend on its thickness. So its figures are unreliable, and none is given as a value."], "on_the_method": {"known_error": "None applies, since it gives no value."}}, "run_times": {"this_property": ["The learned potential PET-OMat, first guess at the structure, which DFT may not use (14 atoms): 14 s on 4 vCPUs (AMD EPYC).", "The learned potential PET-OMat, screening and relaxations of candidate slabs, 3 runs (at most 128 atoms): from 86 s (1 face) to 7.5 min (12 faces) on 16 vCPUs, summing to 10 min.", "r²SCAN single point, 24 runs: from 13 s (28 atoms, 56 k-points) to 3.5 min (112 atoms, 32 k-points, cell with vacuum) on 16 vCPUs, summing to 29 min.", "r²SCAN single point, 5 runs: from 15 s (14 atoms, 96 k-points) to 47 s (42 atoms, 9 k-points, cell with vacuum) on 4 vCPUs (AMD EPYC), summing to 2.5 min.", "r²SCAN relaxation in a fixed cell, 10 runs (cell with vacuum): from 24 s (28 atoms, 16 k-points, 6 steps) to 3.1 min (112 atoms, 8 k-points, 7 steps) on 16 vCPUs (AMD EPYC), summing to 13 min.", "HSE06 single point with band energies (14 atoms, 4×4×4 k-mesh, bands at 5 k-points): 49 s on 16 vCPUs (AMD EPYC).", "r²SCAN single point with band energies (14 atoms, 4×4×4 k-mesh, bands at 1 k-point): 10 s on 4 vCPUs (AMD EPYC).", "r²SCAN single point with band energies, 2 runs (cell with vacuum): 64 s (56 atoms, 16 k-points, bands at 16 k-points) and 4.3 min (112 atoms, 8 k-points, bands at 17 k-points) on 16 vCPUs (AMD EPYC).", "HSE06 single point, 4 runs (cell with vacuum): from 77 s (28 atoms, 9 k-points) to 12 min (84 atoms, 6 k-points) on 16 vCPUs, summing to 20 min.", "Together these used 21 vCPU-hours.", "These runs were for 6 cuts of its faces together."]}}